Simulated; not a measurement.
{"step": "acac* + H2O* → Hacac* + OH*", "abbreviations": {"Hacac": "acetylacetone (enol), C5H8O2", "acac": "acetylacetonate, C5H7O2"}, "face": "Mo(321)", "about": "Part of a network of reactions for the thermal atomic layer deposition of Mo on itself. The slab was cut from the crystal at rev-vdW-DF2's lattice (a = 3.149 Å), and is 8.2 Å thick, with its lowest 45% of atoms held. It has narrow (110) terraces, between close-packed steps. In rev-vdW-DF2's tests of this slab with Cl, CO and an adatom, a finer k-mesh than the energies' moved an energy of adsorption by up to 0.02 eV (0.9%), a wider cell (where the site was the same) by 0.010 eV (0.5%), and more held layers by 0.007 eV (0.4%), where the percentages are of those energies' mean size.", "method": "Plane-wave PAW DFT in our DFT code. rev-vdW-DF2 made the structures and vibrations, from starts that learned potentials proposed, and r²SCAN+rVV10, optB88-vdW and RPBE are single points on those structures. optB88-vdW is close kin to rev-vdW-DF2, so their agreement shows little, and RPBE has no dispersion, so it binds large fragments too weakly. A star marks what is adsorbed. Each fragment is alone in its cell on a clean face, where a film that grows is crowded and rough. Energies are electronic, with no zero-point energy unless they say so. The slab is Mo66, with its lowest 30 atoms held, in a cell of 1.11 nm² by 25 Å, with a dipole correction. Its k-mesh is 2×2 shifted for structures and 3×3 for energies, which are extrapolated from a Gaussian smearing of 0.2 eV. Each energy had a search for lower electronic states. rev-vdW-DF2's also tested for a magnet, and the other methods have spin only where it found one. Wavenumbers are with the slab held still, so by the reduced mass the stretch of a bond to one of its atoms is too low, by up to about half where that atom is much the lighter. Reactants and products are each at their lowest found, and apart, from runs that aren't among those timed here. Atoms count as bonded within 1.22 times the sum of their covalent radii plus 0.1 Å, and hollows of different stacking aren't told apart.", "search": "The learned potential PET-MAD began 18 scans and 40 guesses with the bonds half made, and refined the lowest, which it also tried at 24 other places. Another learned potential climbed from 32 copies of the lowest tops. DFT tried 2 of the lowest paths, and a lower one may exist. Moves between sites and conformers are taken to be faster than the step. One calculator jumped between all these structures, which is the likely cause of any warning on its trajectory's energy.", "known_errors": ["Against 15 barriers of small molecules on Ru, Rh, Ir and NiAl, derived from measurements (three are those of functionals that match molecular beams, one of them RPBE), the mean absolute error was 0.41 eV (46% of the mean size) in rev-vdW-DF2, 0.50 (55%) in r²SCAN+rVV10, 0.35 (39%) in optB88-vdW and 0.16 (18%) in RPBE. On average rev-vdW-DF2 put the 7 from the gas 0.56 eV (77%) too low, the 5 splittings on the surface 0.29 eV (31%) too low and the 3 recombinations 0.28 eV (22%) too high. In rev-vdW-DF2, 29 differences between them of over 0.2 eV (0.87 on average) were 58% off, and 86% had the right sign. So rev-vdW-DF2 missed our pass mark (0.2 eV and 25%, with differences under 50% off and 85% right in sign). RPBE met it. Trends between faces are barely tested. No measured case had a halogen, a precursor or a large ligand, or was on Mo or a silicide.", "A random 162 steps were searched again on PET-MAD alone, about three times as hard and from another seed. In rev-vdW-DF2 its top was over 0.1 eV lower (about 14% of a typical barrier) in 24, and that much higher in 11. Only 10 of the lower ones were converged saddles that lead to the products, and those were at most 0.5 eV lower.", "As a test of the program alone, VASP made r²SCAN+rVV10 single points on the same structures for 1099 steps of smaller fragments without spin. Its barriers differed from our DFT code's by a mean 0.004 eV (0.6% of their mean size), and by at most 0.03."], "outcome": "The top is a saddle that was converged on DFT's forces, with a negative curvature along its mode. DFT relaxations from its two sides gave the structures before and after it. Those could stop at 0.05 eV/Å, so either may be a shelf and no true minimum.", "top_above_the_reactants_eV": {"rev-vdW-DF2": 0.41, "r²SCAN+rVV10": 0.4, "optB88-vdW": 0.39, "RPBE": 0.57, "range": "0.18 eV, 41% of their mean size (0.02 eV without RPBE)"}, "reaction_energy_eV": {"rev-vdW-DF2": -0.45, "r²SCAN+rVV10": -0.54, "optB88-vdW": -0.53, "RPBE": -0.65, "range": "0.20 eV, 37% of their mean size (0.09 eV without RPBE)", "signs": "agree"}, "rates": {"about": "By transition-state theory, at kT/h over the highest in free energy of the top and the two sides, with no tunnelling, diffusion or count of equivalent paths. Where two fragments meet, a constant is per site, and is to be multiplied by both coverages. The adsorbate's atoms vibrate harmonically on a rigid slab, with imaginary modes and those under 50 cm⁻¹ raised to that, which understates the entropy of what is loosely bound.", "°C": [200, 300, 400], "forward": {"rev-vdW-DF2_zero_point_change_to_the_top_eV": -0.08, "rev-vdW-DF2_prefactor_over_the_top_at_300_°C_per_s": "1.0e+12", "log10_rate_constant_per_s": {"rev-vdW-DF2": [8.5, 9.1, 9.5], "r²SCAN+rVV10": [8.6, 9.2, 9.6], "optB88-vdW": [8.7, 9.3, 9.7], "RPBE": [6.8, 7.7, 8.3], "range": [1.9, 1.6, 1.4], "range_without_RPBE": [0.2, 0.2, 0.2]}}, "backward": {"rev-vdW-DF2_zero_point_change_to_the_top_eV": -0.13, "rev-vdW-DF2_prefactor_over_the_top_at_300_°C_per_s": "1.3e+12", "log10_rate_constant_per_s": {"rev-vdW-DF2": [4.4, 5.7, 6.7], "r²SCAN+rVV10": [3.5, 5.0, 6.1], "optB88-vdW": [3.8, 5.2, 6.3], "RPBE": [0.5, 2.6, 4.0], "range": [3.9, 3.1, 2.7], "range_without_RPBE": [0.9, 0.7, 0.6]}}}, "in_rev-vdW-DF2": {"apart": {"acac*": "C to 1 Mo; O to 2 Mo (×2); C to 2 Mo (×2)", "H2O*": "O to 1 Mo", "Hacac*": "C to 1 Mo (×2); O to 2 Mo; C to 2 Mo; O to 1 Mo", "OH*": "O to 2 Mo"}, "along_the_path": {"before": {"eV_against_the_top_on_the_structures_mesh": -0.39, "parting_O15–H17_Å": 0.98, "forming_O6–H17_Å": 2.38, "bonded": "C to 2 Mo (×2); O to 2 Mo (×2); C to 1 Mo; O to 1 Mo"}, "top": {"eV_against_the_top_on_the_structures_mesh": 0.0, "parting_O15–H17_Å": 1.22, "forming_O6–H17_Å": 1.27, "bonded": "C to 1 Mo (×2); O to 2 Mo (×3); C to 2 Mo"}, "after": {"eV_against_the_top_on_the_structures_mesh": -0.52, "parting_O15–H17_Å": 3.06, "forming_O6–H17_Å": 0.98, "bonded": "C to 1 Mo (×2); O to 2 Mo (×3); C to 2 Mo"}}, "at_the_top": {"bonds_to_the_slab_Å": {"C5–Mo(s)": [2.27], "O6–Mo(s)": [2.19, 2.44], "C7–Mo(s)": [2.47, 2.59], "C9–Mo(s)": [2.29], "O14–Mo(s)": [2.13, 2.17], "O15–Mo(s)": [2.23, 2.49]}, "own_bonds_Å": {"C1–C5": 1.52, "C5–O6": 1.45, "C5–C7": 1.47, "C7–C9": 1.46, "C9–C10": 1.51, "C9–O14": 1.41, "O15–H17": 1.22}, "bader_charge_e": -1.79, "bader_charges_e": {"C1": 0.03, "C5": 0.2, "O6": -1.09, "C7": -0.22, "C9": 0.31, "C10": 0.03, "O14": -1.09, "O15": -1.19}, "work_function_eV": {"clean": 4.45, "with_it": 3.97}, "d_band_centre_of_the_bonded_atoms_when_clean_eV": -0.17, "largest_move_of_a_slab_atom_Å": 0.18, "wavenumbers_cm-1": "1041i 94 106 123 144 158 178 203 234 244 263 287 318 355 377 396 442 483 534 546 582 637 739 754 772 834 905 981 1003 1015 1036 1105 1161 1226 1343 1348 1366 1407 1417 1425 1427 1450 1533 2888 2893 2946 2967 3008 3010 3032 3614", "structure_Å": "C1 0.00 0.00 2.50; H2 -0.49 0.98 2.38; H3 0.31 -0.11 3.56; H4 -0.75 -0.77 2.28; C5 1.19 -0.14 1.57; O6 2.18 0.89 1.82; C7 1.73 -1.51 1.47; H8 0.99 -2.26 1.73; C9 3.08 -2.04 1.56; C10 3.29 -3.26 2.44; H11 4.25 -3.75 2.20; H12 2.48 -3.99 2.30; H13 3.32 -2.95 3.50; O14 4.19 -1.17 1.56; O15 1.16 3.06 1.93; H16 1.78 3.77 2.18; H17 1.64 1.98 2.20; Mo(s) 0.79 -0.35 -0.65; Mo(s) 1.80 2.09 0.03; Mo(s) 3.76 0.29 0.06; Mo(s) 2.68 -2.26 -0.68; Mo(s) 5.64 -1.77 0.06; Mo(s) -0.26 3.89 0.06"}}, "run_times": ["a search for a fragment's poses with the learned potential PET-MAD (80 atoms): 664 s on 16 vCPUs (Intel Xeon).", "a search for a step's saddles with the learned potential PET-MAD (83 atoms): 979 s on 16 vCPUs (AMD EPYC).", "rev-vdW-DF2 search for a saddle and its ends in our DFT code, with the learned potential PET-MAD choosing the steps, 2 runs (83 atoms): 1,077 to 1,279 s each on 16 vCPUs (Intel Xeon).", "rev-vdW-DF2 relaxation of a slab in our DFT code (66 atoms): 29 s on 16 vCPUs (AMD EPYC).", "rev-vdW-DF2 single point on a slab in our DFT code, with a search for lower electronic states, 3 runs (66 to 83 atoms): 16 to 1,092 s each on 16 vCPUs (AMD EPYC, Intel Xeon).", "r²SCAN+rVV10 single point on a slab in our DFT code, with a search for lower electronic states, 2 runs (66 to 83 atoms): 117 to 269 s each on 16 vCPUs (AMD EPYC, Intel Xeon).", "optB88-vdW single point on a slab in our DFT code, with a search for lower electronic states, 2 runs (66 to 83 atoms): 36 to 72 s each on 16 vCPUs (AMD EPYC).", "RPBE single point on a slab in our DFT code, with a search for lower electronic states, 2 runs (66 to 83 atoms): 34 to 58 s each on 16 vCPUs (AMD EPYC).", "searches for saddles and their ends with a learned potential, and not DFT (83 atoms): 10 s on one shared H100.", "rev-vdW-DF2 force constants of an adsorbate by finite differences in our DFT code, 3 runs (83 atoms): 522 to 2,251 s each on 16 vCPUs (AMD EPYC, Intel Xeon)."]}